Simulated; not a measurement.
{"formula": "C14H12BrF3O2", "space_group": "P2_1", "property": "refractive index and optical absorption", "method": {"name": "r²SCAN+rVV10 by independent particles, moved to HSE06's gap, without excitons, local fields, phonons or spin–orbit coupling", "program": "dft", "known_error": "In our tests on three crystals of molecules or rare-gas atoms the refractive index was 6 to 9% too high, partly because their relaxed cells are denser than the measured ones."}, "notes": ["Local fields, which are strong in a molecule or a molecular ion, would lower the index most along its bonds, and can halve the birefringence, though they hardly changed a carbonate's.", "The onsets rest on HSE06's gap, which is too narrow in such crystals, and leave out excitons, which lower a real edge and so take back much of that error, or reverse it. In our two tests, that gap lay 0.3 and 0.4 eV above the measured edge of absorption.", "Coordinates of k are in the reciprocal axes of the conventional cell.", "The remaining notes are on the crystal's structure and ground state.", "In a crystal of molecules, the gap in r²SCAN+rVV10 was typically 35 to 45% narrower than by G₀W₀ in our tests."], "structure": {"cell": {"a": 7.831, "b": 9.422, "c": 9.585, "beta": 110.11}, "sites": [["C", "2a", 0.0102, 0, 0.1579], ["C", "2a", 0.0288, 0.5929, 0.7447], ["C", "2a", 0.0833, 0.372, 0.8752], ["C", "2a", 0.1581, 0.5602, 0.6808], ["C", "2a", 0.2154, 0.3364, 0.8137], ["C", "2a", 0.2312, 0.0396, 0.6296], ["C", "2a", 0.2513, 0.4322, 0.7161], ["C", "2a", 0.3182, 0.1975, 0.8567], ["C", "2a", 0.3701, 0.1343, 0.7321], ["C", "2a", 0.3734, 0.8, 0.0437], ["C", "2a", 0.3768, 0.6294, 0.3812], ["C", "2a", 0.4604, 0.2613, 0.1344], ["C", "2a", 0.4668, 0.6699, 0.2723], ["C", "2a", 0.492, 0.2101, 0.9955], ["H", "2a", 0.0507, 0.2987, 0.9498], ["H", "2a", 0.1134, 0.0236, 0.1098], ["H", "2a", 0.1011, 0.0957, 0.5939], ["H", "2a", 0.2601, 0.0056, 0.532], ["H", "2a", 0.1852, 0.633, 0.6036], ["H", "2a", 0.2296, 0.1216, 0.8846], ["H", "2a", 0.2125, 0.9469, 0.6915], ["H", "2a", 0.3505, 0.407, 0.6642], ["H", "2a", 0.3729, 0.1867, 0.1652], ["H", "2a", 0.3953, 0.3654, 0.118], ["H", "2a", 0.4118, 0.7691, 0.7732], ["H", "2a", 0.4491, 0.6027, 0.9852], ["O", "2a", 0.2834, 0.8952, 0.9713], ["O", "2a", 0.3533, 0.7689, 0.1764], ["Br", "2a", 0.1013, 0.2664, 0.3072], ["F", "2a", 0.2018, 0.5915, 0.3108], ["F", "2a", 0.3722, 0.7401, 0.47], ["F", "2a", 0.4579, 0.5214, 0.4698]], "relaxed_in": "r²SCAN+rVV10", "starting_structure": "a measured one from the Crystallography Open Database"}, "values": {"refractive_index_at_long_wavelengths": 1.68, "electronic_permittivity": 2.81, "refractive_index_at_589_nm": 1.71, "refractive_index_at_589_nm_by_polarisation": {"at 34° from c": 1.62, "along b": 1.74, "at 14° from a": 1.75}, "birefringence_at_long_wavelengths": 0.114, "birefringence_at_589_nm": 0.128, "abbe_number": 30, "onset_of_direct_absorption_at_1_per_μm_eV": 5.04, "onset_above_band_gap_eV": 0.02, "onset_of_direct_absorption_at_10_per_μm_eV": 5.08, "direct_absorption_at_589_nm_per_μm": 0, "efficiency_of_an_ideal_solar_cell_0.5_μm_thick_by_direct_absorption_percent": 0.0}, "ground_state": {"method": "r²SCAN+rVV10", "program": "dft", "energy_above_hull_meV_per_atom": 236, "magnetic_order": "none"}, "notes_on_the_results": {"notes": ["Every transition is moved up by 0.85 eV, which makes the least direct gap 5.04 eV, as in HSE06. That is also its band gap, to within 0.02 eV.", "The transition across r²SCAN+rVV10's least direct gap, at the zone-boundary point k = (0, 0, 0.5), is weak: its Kane energy 2|p|²/m is 0.51 eV, as a mean over polarisations. The first transition at that point whose mean Kane energy is 1 eV or more lies 0.45 eV higher. But absorption is strong just above that gap, so the transition across the least direct gap doesn't describe the edge.", "The polarisations' onsets lie close together: their spread, from where one reaches 1 per μm to where all do, is 0.03 eV.", "Up to 12 eV, the mean ε₂, smoothed by 0.1 eV, has peaks of 4.7 at 5.6 eV, 3.2 at 6.2 eV, 1.9 at 9.5 eV and 2.4 at 11.2 eV.", "The remaining notes are on the crystal's structure and ground state.", "Its volume ends 7% smaller than in the measured structure from which it began. The calculation leaves out thermal and zero-point expansion."]}, "run_times": {"this_property": ["HSE06 single point with band energies (64 atoms, 12 k-points, bands at 7 k-points): 43 s on 32 vCPUs (Intel Xeon).", "r²SCAN+rVV10 single point with independent-particle optics (64 atoms, 24 k-points, 266 bands, k·p interpolation between the k-points): 61 s on 16 vCPUs (AMD EPYC).", "r²SCAN+rVV10 single point with independent-particle optics (64 atoms, 24 k-points, 1 k-point for the optics, 98 empty bands): 71 s on 16 vCPUs (Intel Xeon).", "Together these used 58 vCPU-minutes."]}}